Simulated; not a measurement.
{"formula": "ZnAu2F8", "space_group": "P2_1/c", "property": "point defect", "of": {"defect": "Cu on Zn's site"}, "method": {"name": "r²SCAN supercell at one k-point, searched from several starting structures in PBEsol, corrected for its size, and set against HSE06's band edges", "program": "VASP 6.6.1, with our DFT code for the band edges and the permittivity, and pydefect 0.10.1 for the correction", "known_error": "Twenty-nine levels of Ti to Cu, nearly all in tetrahedral semiconductors, were 0.2 eV from measured ones on average, but both in gaps of over 3.5 eV were 0.8 too high; formation energies were 0.5 eV off for Schottky and Frenkel pairs, nearly all in halides, and a like calculation of neutral oxygen vacancies was 0.8 eV off."}, "notes": ["Charges from +1 to −3 were calculated, in a supercell of 88 atoms whose images lie 11.0 Å apart. There, at one mean-value k-point, away from Γ, VASP relaxed 16 defect structures with PBEsol, and then, with r²SCAN, the best at each charge that the defect held. A relaxation stops, often at its first step in the second functional, once it is predicted to gain under 4 meV more in the first or 8 meV in the second, and that gain is counted. One that runs out of steps may have up to 50 meV left. The size correction (after Kumagai and Oba) uses a static permittivity of 4.1 to 6.7 by axis.", "The band edges are HSE06's, by our DFT code, 3.9 eV apart. Aligned by the mean electrostatic potential, HSE06's valence-band top lies 1.06 eV below r²SCAN's, and its conduction-band bottom 0.64 eV above r²SCAN's, whose gap is 2.21 eV with the supercell's settings. These values leave out spin–orbit coupling, which narrows the ground state's gap by 0.09 eV. Unless it is said below, a deep level stays put while those edges move, so its depth changes by that edge's shift.", "Each charge's spin was chosen at a k-point that splits degenerate levels, and in PBEsol unless another came close there, so a higher one may be the true one. Only the nearest neighbours are listed, so longer bonds may be left out.", "The remaining notes are on the crystal's structure and ground state.", "In our tests on compounds of Rh, Ir, Pd, Pt or Au with oxygen or a halogen, the gap in r²SCAN was typically 30 to 50% narrower than HSE06's, which may itself be too wide."], "caution": "Some of these results are doubtful; see the notes after them.", "structure": {"cell": {"a": 5.517, "b": 5.509, "c": 10.777, "beta": 109.73}, "sites": [["Zn", "2a", 0, 0, 0], ["Au", "4e", 0.3673, 0.2057, 0.3367], ["F", "4e", 0.0674, 0.1004, 0.1914], ["F", "4e", 0.1657, 0.2052, 0.4561], ["F", "4e", 0.329, 0.6902, 0.5199], ["F", "4e", 0.4357, 0.7006, 0.2783]], "relaxed_in": "r²SCAN", "starting_structure": "a measured one from the Crystallography Open Database"}, "values": {"stable_charges": null, "transition_levels": null, "formation_energy_with_fermi_level_at_valence_band_top_eV": null, "formation_energy_with_fermi_level_in_mid_gap_eV": null}, "ground_state": {"method": "r²SCAN", "program": "our DFT code", "energy_above_hull_meV_per_atom": 0, "magnetic_order": "none"}, "notes_on_the_results": {"notes": ["The defect's levels aren't settled, since at a charge of +1 a run didn't finish or didn't settle.", "The study goes on without counting those runs of the defect, so none of the numbers below is settled. As the Fermi level rises through the gap, the defect's charge goes from +1 to 0, then −1. (+1/0) lies 0.99 eV above the valence-band top and 2.93 eV below the conduction-band bottom. (0/−1) lies 3.32 eV above the valence-band top and 0.60 eV below the conduction-band bottom. A missing state could only deepen the acceptor level.", "At a charge of −1, it has 6 F at 2.01 Å, where Zn had 6 F at 2.00 to 2.04 Å. At a charge of 0, with one unpaired electron and 78% of the atoms' spin on one Cu, it has 6 F at 1.91 to 2.06 Å, where Zn had 6 F at 2.00 to 2.04 Å. At a charge of +1, with two unpaired electrons and 50% of the atoms' spin on one Cu, it has 6 F at 1.92 to 2.01 Å, where Zn had 6 F at 2.00 to 2.04 Å.", "Formation energy, not settled: −0.01 eV with the Fermi level in mid-gap (−1.00 eV at the valence-band top and −0.61 eV at the conduction-band bottom), under the conditions of growth that favour the defect most, with chemical potentials, counted from the elements at 0 K, of −3.66 eV for Cu and −6.00 eV for Zn, in equilibrium with solid CuAu₂F₈ (structure by analogy). Where the energy is below zero, the defect would form until it had moved the Fermi level.", "At a charge of +1 the defect can capture an electron from the conduction-band bottom, which frees 2.93 eV. Its luminescence isn't settled, since its levels aren't, so these numbers are only for information. The atoms then move, by 1.9 amu^½ Å in mass-weighted distance, and give 0.33 eV to phonons, so the emission peaks at 2.60 eV. Of that relaxation, 0.23 eV is the correction for the cell's size, mostly for the ions' polarisation beyond it. The motion and its forces are only those within the cell. By the forces that set off that motion, the phonons' mean energy is 56 meV, and so the Huang–Rhys factor is 5.9. That makes the band 0.32 eV wide at half its height in the cold, and 0.36 eV at 300 K. The two states' parabolas cross 5.2 eV up, which is the classical barrier to capture without light. Any error in HSE06's gap passes into these energies.", "At a charge of +1 at least one starting structure didn't settle, or rearranged the whole cell, and is left out. Where Cu has a partly filled d or f shell, its levels are less sure, since r²SCAN misplaces such a shell.", "The remaining notes are on the crystal's structure and ground state.", "Learned potentials relaxed some other structures of this formula and put them higher, and DFT didn't calculate them, so one may still be lower."]}, "run_times": {"this_property": ["Our DFT code, r²SCAN single point (22 atoms, 36 k-points): 16 s on 4 vCPUs (AMD EPYC).", "Our DFT code, HSE06 single point with band energies (22 atoms, 32 k-points, bands at 1 k-point): 2.0 min on 16 vCPUs (AMD EPYC).", "Our DFT code, r²SCAN single point with band energies (22 atoms, 72 k-points, bands at 4 k-points): 27 s on 4 vCPUs (AMD EPYC).", "Our DFT code, r²SCAN DFPT Γ-point phonons, permittivity and Born charges with their ground state (22 atoms, 48 k-points, further k-points of its own for the field's response): 1.8 min on 16 vCPUs (AMD EPYC).", "pydefect, finite-size charge corrections, 16 runs: 2 to 3 s each on 4 vCPUs (AMD EPYC), summing to 46 s.", "Its runs, timed or not, include those on the perfect crystal, and any on an element, but not those behind its hull of competing phases."]}}